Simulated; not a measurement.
{"formula": "CsK2Au3", "space_group": "P4/mmm", "property": "electric field gradients and quadrupole couplings", "method": {"name": "r²SCAN", "program": "dft", "known_error": "These runs use's own PAW data, which differ from the ground state's."}, "notes": ["The gradients are for atoms at rest. Vzz is the tensor's principal value of largest size. A coupling is the size of eQVzz/h, for the isotope's tabulated quadrupole moment Q (Stone, IAEA, INDC(NDS)-0833, 2021). A site's number counts its element's sites in the structure's order.", "Spin–orbit coupling is left out, which can move the gradients at and beside Au. In our tests it moved some heavy elements' by next to nothing, and Bi's in Bi₂Se₃ by over half.", "The remaining notes are on the crystal's structure and ground state.", "In an intermetallic compound, boride, carbide or silicide of a transition metal, the gap in r²SCAN can be too wide as well as too narrow."], "structure": {"cell": {"a": 4.054, "c": 11.984}, "sites": [["Cs", "1a", 0, 0, 0], ["K", "2g", 0, 0, 0.3428], ["Au", "1d", 0.5, 0.5, 0.5], ["Au", "2h", 0.5, 0.5, 0.1941]], "relaxed_in": "r²SCAN", "starting_structure": "a calculated one from the Alexandria database"}, "values": {"sites": {"Cs": {"Vzz_1e21_V_per_m2": -3.57, "asymmetry": 0.0, "isotope": "133Cs", "quadrupole_coupling_size_MHz": 0.296, "highest_NQR_line_MHz": 0.063}, "K": {"Vzz_1e21_V_per_m2": 0.7, "asymmetry": 0.0, "isotope": "39K", "quadrupole_coupling_size_MHz": 1.03, "highest_NQR_line_MHz": 0.514}, "Au1": {"Vzz_1e21_V_per_m2": -5.32, "asymmetry": 0.0, "Vzz_axis": "along c (towards a neighbouring Au)", "isotope": "197Au", "quadrupole_coupling_size_MHz": 70.3, "highest_NQR_line_MHz": 35.2}, "Au2": {"Vzz_1e21_V_per_m2": -1.85, "asymmetry": 0.0, "Vzz_axis": "along c (towards a neighbouring Au)", "isotope": "197Au", "quadrupole_coupling_size_MHz": 24.5, "highest_NQR_line_MHz": 12.2}}}, "ground_state": {"method": "r²SCAN", "program": "dft", "energy_above_hull_meV_per_atom": 29, "magnetic_order": "none"}, "notes_on_the_results": {"notes": ["By Löwdin's projections in the DFT code, Au1's d orbitals hold 9.94 electrons, and dxy + dx²−y² − (dxz + dyz)/2 − dz² is 0.00, with z along the axis of Vzz; Au2's d orbitals hold 9.88 electrons, and dxy + dx²−y² − (dxz + dyz)/2 − dz² is +0.01, with z along the axis of Vzz. These counts move charge from anions to cations, so they compare only between sites with like neighbours, and to about 0.03 electron. A positive imbalance makes Vzz more positive, but uneven p orbitals, which aren't counted, often outweigh it.", "The gradient at Au1 and Au2 is less sure than the known error says. Those of linear gold(I) were 11 to 38% too small, and those of square-planar gold(III) up to 1.9 mm/s off, most of all where the measured one is near zero."]}, "run_times": {"this_property": ["r²SCAN single point with electric field gradients (6 atoms, 196 k-points): 9 s on 4 vCPUs (Intel Xeon).", "r²SCAN single point (6 atoms, 196 k-points): 10 s on 4 vCPUs (Intel Xeon).", "Together these used 76 vCPU-seconds."]}}